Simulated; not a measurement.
{"formula": "Y3Fe4Si4", "space_group": "I-43m", "property": "Bader charges", "method": {"name": "r²SCAN, with Bader's analysis of the density", "program": "our DFT code", "known_error": "In our tests on over 100 crystals, our DFT code's and VASP's mean charges of an element differed by 0.01 e in the median, and by about 0.3 e at most, in perchlorates, where our DFT code's match a calculation with all the electrons."}, "notes": ["A Bader charge is not an oxidation state: in a salt it's usually smaller, and in an alloy it also counts how the atoms share the space.", "Our own script averages the atoms' charges, and gives any maximum of the density on a bond between two like atoms of a non-metal or metalloid to those atoms.", "Electrons between the atoms, as in an electride, count as an atom's unless the density has a maximum there.", "The remaining notes are on the crystal's structure and ground state.", "r²SCAN puts the magnetic metals Cr, Fe and Co too low in energy beside many of their compounds, so one that has been made can seem unstable, most of all where that element is among its competing phases.", "r²SCAN can give a metal moments that are too large, or that the real one lacks, and can choose the wrong order."], "values": {"mean_charges_e": {"Y": 1.64, "Fe": -0.32, "Si": -0.9}, "mean_basin_volumes_Å3": {"Y": 15.9, "Fe": 14.1, "Si": 21.0}}, "structure": {"cell": {"a": 7.214}, "sites": [["Y", "6b", 0, 0.5, 0.5], ["Fe", "8c", 0.1294, 0.1294, 0.1294], ["Si", "8c", 0.3095, 0.3095, 0.3095]], "relaxed_in": "r²SCAN", "starting_structure": "a calculated one from the Alexandria database"}, "ground_state": {"method": "r²SCAN", "program": "our DFT code", "energy_above_hull_meV_per_atom": 118, "magnetic_order": "antiferromagnetic"}, "run_times": {"this_property": ["Our DFT code, r²SCAN single point with Bader charges (22 atoms, 256 k-points, spin-polarised): 40 s on 16 vCPUs (AMD EPYC)."]}}